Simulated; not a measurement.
{"formula": "SiB6", "space_group": "Pm-3m", "property": "relaxed structure and ground state", "method": {"name": "BLYP", "program": "dft", "in_general": "The crystal is relaxed with density functional theory in a plane-wave PAW code, using BLYP, a GGA functional, with spin. DFT starts from a learned potential's guess (PET-MAD or PET-OMat) where that lies near the starting structure, and from the starting structure too where the guess goes far. A few collinear magnetic orders are tried wherever a moment survives, and the relaxation keeps the starting symmetry unless such an order lowers it. All this is at 0 K, for perfectly ordered crystals, without zero-point energy, spin–orbit coupling, a Hubbard U or long-range dispersion forces."}, "caution": "Some of these results are doubtful; see the notes after them.", "values": {"volume_Å3_per_atom": 10.32, "density_g_per_cm3": 2.14, "formation_energy_eV_per_atom": 0.399, "band_gap_eV": 0.0, "magnetic_order": "none"}, "structure": {"cell": {"a": 4.165}, "sites": [["Si", "1a", 0, 0, 0], ["B", "6f", 0.2005, 0.5, 0.5]], "relaxed_in": "BLYP", "starting_structure": "a calculated one from the Materials Project", "before_relaxation": {"space_group": "Pm-3m", "cell": {"a": 4.134}, "sites": [["Si", "1a", 0, 0, 0], ["B", "6f", 0.2, 0.5, 0.5]]}}, "notes_on_the_results": {"notes": ["Relaxed SiB₆: space group Pm-3m, 7 atoms in the primitive cell, 10.32 Å³ per atom, 2.14 g/cm³", "Neighbours: Si has 24 B at 3.06 Å. B has 5 B (1 at 1.67 and 4 at 1.76 Å).", "Formation energy: 0.399 eV per atom, from Si (space group Fd-3m) and α-rhombohedral B (space group R-3m).", "Magnetism: no moments survive from a start with parallel spins.", "Band gap (BLYP): none, or under 0.05 eV, as the valence and conduction bands touch or nearly do. The density of states at the Fermi level, averaged over about 0.1 eV, is 0.02 per eV per atom."], "on_the_method": {"caveats": ["This cubic structure comes from an early report, and calculations find it mechanically unstable. Real SiB₆ is a far larger, disordered orthorhombic crystal."]}}, "run_times": {"this_calculation": ["The learned potential PET-MAD, first guess at the structure, which DFT may not use (7 atoms): 17 s on 4 vCPUs (AMD EPYC).", "BLYP single point, 3 runs (7 atoms): from 5 s (500 k-points, light settings) to 6 s (500 k-points, spin-polarised, light settings) on 4 vCPUs (Intel Xeon), summing to 17 s.", "BLYP relaxation, 3 runs (7 atoms): from 5 s (500 k-points, 4 steps) to 8 s (1,372 k-points, 4 steps) on 4 vCPUs (Intel Xeon), summing to 20 s.", "BLYP single point with band energies, 3 runs (7 atoms, 686 k-points): from 5 s (bands at 19 k-points) to 10 s (bands at 339 k-points) on 4 vCPUs (Intel Xeon), summing to 22 s.", "Together these used 5.1 vCPU-minutes."]}}